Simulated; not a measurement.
{"formula": "MgIr2O6", "space_group": "P321", "property": "magnetic ground state among collinear orders", "method": {"name": "r²SCAN", "program": "The DFT code, and the DFT code for spin–orbit coupling, in r²SCAN's locally collinear form", "known_error": "On oxides and halides that come out as metals without a U in our tests, it told rightly whether a magnet has a net moment or is an antiferromagnet in 25 of 44, and gave moments to 32 of 38 that have no magnetic order. Its competing phases and elements may have used one too. Put on one zero, their energies agreed within 0.13 meV per atom in nine of ten, but about one magnetic run in fifty ended in another state."}, "notes": ["The moments are spins alone, and a site's is that within a sphere whose radius is about 0.4 of its atom's shortest bond. That holds only a third to three quarters of a 4d or 5d ion's spin.", "A label such as Ir1 counts that element's sites, in the structure's order.", "The values with spin–orbit coupling rest on a further run, with no atom moved and the spins started along c. All the others leave it out.", "Without a U, r²SCAN can turn an insulating oxide or halide with moments into a metal.", "The magnetic orders were compared without spin–orbit coupling, which is strong on Ir, and can change which is lowest.", "r²SCAN can give a metal moments that are too large, or that the real one lacks, and can choose the wrong order."], "caution": "Some of these results are doubtful; see the notes after them.", "structure": {"cell": {"a": 8.621, "c": 4.274}, "sites": [["Mg", "1a", 0, 0, 0], ["Mg", "2d", "1/3", "2/3", 0.4977], ["Ir", "3e", 0.3414, 0, 0], ["Ir", "3f", 0.675, 0, 0.5], ["O", "6g", 0.1075, 0.561, 0.2504], ["O", "6g", 0.1092, 0.2262, 0.2436], ["O", "6g", 0.2169, 0.4406, 0.745]], "relaxed_in": "r²SCAN", "starting_structure": "a calculated one from the Alexandria database"}, "values": {"magnetic_order": "antiferromagnetic", "net_moment_μB_per_formula_unit": 0.0, "site_moments_μB": {"Ir1": [0.53, -0.53, 0.41, -0.41], "Ir2": [0.5, -0.5, 0.37, -0.37], "O1": [0.2, -0.2, 0.05, -0.05], "O2": [0.21, -0.21, 0.17, -0.17, 0.02, -0.02], "O3": [0.22, -0.22, 0.18, -0.18, 0.06, -0.06]}, "with_spin_orbit": {"sizes_of_spin_moments_μB": {"Ir": {"from": 0.29, "to": 0.43}, "O": {"from": 0.03, "to": 0.18}}}, "without_it_on_the_same_k_points": {"sizes_of_spin_moments_μB": {"Ir": {"from": 0.38, "to": 0.53}, "O": {"from": 0.02, "to": 0.22}}}, "list_of_orders": [{"order": "the ground state's order (spins opposed in 1/3 of the Ir1–Ir2 pairs at 3.58 Å)", "energy_meV_per_magnetic_atom": -10.4}, {"order": "spins opposed in 4/9 of the Ir1–Ir2 pairs at 3.58 Å", "energy_meV_per_magnetic_atom": -6.1}, {"order": "spins opposed in 5/9 of the Ir1–Ir2 pairs at 3.58 Å (0.3 μB on Ir)", "energy_meV_per_magnetic_atom": -5.2}, {"order": "spins opposed in 2/9 of the Ir1–Ir2 pairs at 3.58 Å", "energy_meV_per_magnetic_atom": -4.6}, {"order": "parallel spins", "energy_meV_per_magnetic_atom": 0}]}, "ground_state": {"method": "r²SCAN", "program": "The DFT code, and the DFT code for spin–orbit coupling, in r²SCAN's locally collinear form", "energy_above_hull_meV_per_atom": 90}, "notes_on_the_results": {"notes": ["By their coarse meshes of k-points, the list's energies can be several meV off.", "The crystal lies 90 meV per atom above another structure of this formula, one built by analogy with a form of MgRu₂O₆, in space group P4_2/mnm.", "Spins are opposed in 1/3 of the Ir1–Ir2 pairs at 3.58 Å and in none of the Ir1–Ir1 pairs at 4.27 Å. The spins form (110) layers 1.4 to 2.9 Å apart, two up and two down.", "This is the lowest state found from 16 collinear starts. The list's distances and energies, per Ir, are from rougher runs with fewer k-points, on the structure relaxed from parallel spins. With the two compared states relaxed and with the full k-points, this state lies 13.8 meV per Ir below parallel spins. The list leaves out further states, from −3.6 up.", "In its magnetic order, a distortion shifts atoms by up to 0.02 Å, which is averaged out in the structure that is given.", "By the formula's charges, its Ir has four 5d electrons, and in an octahedron spin–orbit coupling usually leaves such an ion with no moment (J = 0). So the real crystal may well have no moments on Ir, and no order of them. In our tests K₂OsBr₆ and Ba₂YIrO₆ kept their moments even with the coupling, though both are really non-magnetic (Warzanowski et al., doi:10.1103/PhysRevB.108.125120, 2023; and Hammerath et al., arXiv:1707.06027, 2017).", "The run with the coupling was started afresh, and also from larger moments. The starts ended within 0.1 meV per atom of each other, and the first is given.", "With spin–orbit coupling, Ir's spin density can point many ways within each atom, and r²SCAN has no unique form for that. The run with it takes the locally collinear form, which follows the spin's direction at each point. The gap and Ir's spin can depend strongly on that choice, and on the code. The projected form, which is the DFT code's default and takes only the spin along one axis, tends to give narrower gaps, and the multicollinear form wider ones. None is known to be the most accurate.", "The integral of the spin density's size, whatever its direction, is 1.77 μB per formula unit with the coupling and 2.27 without it."]}}